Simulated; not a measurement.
{"formula": "CuPd2F6", "space_group": "C2/c", "property": "refractive index and optical absorption", "method": {"name": "r²SCAN+rVV10 by independent particles, moved to HSE06's gap, without excitons, local fields, phonons or spin–orbit coupling", "program": "dft", "known_error": "We have no test on magnets, and in our tests on 54 other crystals with direct gaps over 1.2 eV, it missed the refractive index measured below the gap by 3% on average."}, "notes": ["The onsets share the error of HSE06's gap. In our tests on 44 magnetic insulators of 3d metals, HSE06 missed the measured gap, mostly an edge of absorption, by 0.7 eV on average, and was usually too wide.", "Coordinates of k are in the reciprocal axes of the conventional cell.", "The remaining notes are on the crystal's structure and ground state.", "Without a U, the gap in r²SCAN+rVV10 of a compound with moments on an open d shell can be several times too narrow.", "r²SCAN+rVV10 can choose the wrong magnetic order, or give one to a crystal that really has none."], "caution": "Some of these results are doubtful; see the notes after them.", "structure": {"cell": {"a": 10.39, "b": 8.506, "c": 5.84, "beta": 110.55}, "sites": [["Cu", "4e", 0, -0.0049, 0.25], ["Pd", "8f", 0.2346, 0.4148, 0.7575], ["F", "8f", 0.1178, 0.4966, 0.9379], ["F", "8f", 0.126, 0.1609, 0.9268], ["F", "8f", 0.132, 0.1526, 0.4]], "relaxed_in": "r²SCAN+rVV10", "starting_structure": "a calculated one from the Alexandria database"}, "values": {"refractive_index_at_long_wavelengths": 1.89, "electronic_permittivity": 3.58, "refractive_index_at_589_nm": 2.01, "refractive_index_at_589_nm_by_polarisation": {"along b": 1.93, "at 12° from a": 1.99, "at 32° from c": 2.12}, "birefringence_at_long_wavelengths": 0.186, "birefringence_at_589_nm": 0.193, "abbe_number": 6.7, "onset_of_direct_absorption_at_1_per_μm_eV": 2.92, "onset_above_band_gap_eV": 0.11, "onset_of_direct_absorption_at_10_per_μm_eV": 2.97, "direct_absorption_at_589_nm_per_μm": 0, "efficiency_of_an_ideal_solar_cell_0.5_μm_thick_by_direct_absorption_percent": 5.3}, "ground_state": {"method": "r²SCAN+rVV10", "program": "dft", "energy_above_hull_meV_per_atom": 163, "magnetic_order": "antiferromagnetic", "kind_of_order_is_decided_in_this_method": false}, "notes_on_the_results": {"notes": ["Every transition is moved up by 2.08 eV, which makes the least direct gap 2.92 eV, as in HSE06. The band gap in HSE06 is 2.81 eV, and without phonons nothing is absorbed between the two.", "The transition across r²SCAN+rVV10's least direct gap, at a point near k = (0.47, 0, −0.23), is forbidden or nearly so: its Kane energy 2|p|²/m is under 0.01 eV. No transition at that point up to 3.0 eV higher has a mean Kane energy of 1 eV. But absorption is strong just above that gap, so the transition across the least direct gap doesn't describe the edge.", "Up to 10 eV, the mean ε₂, smoothed by 0.1 eV, has 5 peaks, of which the lowest in energy and the most prominent are 2.9 at 3.1 eV, 2.5 at 4.7 eV, 4.2 at 8.4 eV and 2.7 at 9.7 eV.", "Sunlight (AM1.5G) offers 3.0 mA/cm² above the band gap of 2.81 eV, of which a film 500 nm thick on a mirror, with no reflection at its front, absorbs 2.3 by direct transitions. With only the radiative loss of a perfect absorber with that gap, a film's efficiency would be 5.3%. That is as uncertain as the absorption near the edge.", "The shift exceeds the gap that it corrects, so the strength of the absorption near the edge is uncertain. Where that absorption is strong, the index is uncertain too, even at long wavelengths. In a magnet one shift for all transitions is crude, and those within an ion's own shell, which colour many such crystals, are missing. Local fields would lower the index and the absorption most for light polarised perpendicular to its chains.", "The remaining notes are on the crystal's structure and ground state.", "The magnetic order is undecided, since the lowest states are too close to rank with confidence.", "The gap depends on the order: in r²SCAN+rVV10 and on the same k-points, another state, with a net moment of 1.0 μB per formula unit, has a gap that is 0.15 eV narrower."]}, "run_times": {"this_property": ["HSE06 single point with band energies (18 atoms, 36 k-points, bands at 6 k-points, spin-polarised): 57 s on 16 vCPUs (AMD EPYC).", "r²SCAN+rVV10 single point with independent-particle optics (18 atoms, 175 k-points, 170 bands, k·p interpolation between the k-points, spin-polarised): 72 s on 16 vCPUs (AMD EPYC).", "r²SCAN+rVV10 single point with independent-particle optics (18 atoms, 175 k-points, 1 k-point for the optics, 44 empty bands, spin-polarised): 1.9 min on 16 vCPUs (AMD EPYC).", "Together these used 64 vCPU-minutes."]}}